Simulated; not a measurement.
{"formula": "Ba2LaTaO6", "space_group": "C2/m", "property": "point defect", "of": {"defect": "F on O's site", "site": ["O", "4i", 0.2738, 0, 0.2023]}, "method": {"name": "HSE06 supercell at one k-point, with the atoms held where r²SCAN left them after a search in PBEsol, and corrected for its size", "program": "VASP 6.6.1, with our DFT code for the band gap and the permittivities, and pydefect 0.10.1 for the correction"}, "notes": ["Charges from +1 to −1 were calculated, in a supercell of 60 atoms whose images lie 10.5 Å apart. There, at one mean-value k-point, away from Γ, VASP relaxed twelve defect structures with PBEsol, and then, with r²SCAN, the best at each charge that the defect held. A relaxation stops, often at its first step in the second functional, once it is predicted to gain under 4 meV more in the first or 8 meV in the second, and that gain is counted. One that runs out of steps may have up to 50 meV left. The size correction (after Kumagai and Oba) uses a static permittivity of 30 to 48 by axis. Of two sites it is on the one that is lowest at a charge of +1, by 0.04 eV in PBEsol. Its other charges were started only there, and on another site its levels may differ.", "Only the nearest neighbours are listed, so longer bonds may be left out.", "A shallow level's depth isn't the hybrid's own, since the model takes its mass and permittivity from the study in r²SCAN. In such a compound of Ta, HSE06's gap may be too wide as well as too narrow, and the levels' depths err with it.", "The remaining notes are on the crystal's structure and ground state.", "In a wide-gap oxide of Ti, V, Nb, Ta, Mo or W, the gap in r²SCAN is typically 0 to 15% below the measured edge of absorption, by our tests."], "values": {"host_band_gap_eV": 5.1, "stable_charges": [1, 0], "further_charges_may_be_stable": true, "transition_levels": [{"charges": "+1/0", "above_valence_band_eV": 5.1, "below_conduction_band_eV": 0.0, "kind": "shallow donor"}]}, "structure": {"cell": {"a": 10.533, "b": 6.094, "c": 6.169, "beta": 125.14}, "sites": [["Ba", "4i", 0.2479, 0, 0.7412], ["La", "2a", 0, 0, 0], ["Ta", "2d", 0, 0.5, 0.5], ["O", "4i", 0.2738, 0, 0.2023], ["O", "8j", 0.0394, 0.269, 0.3145]], "relaxed_in": "r²SCAN", "starting_structure": "a calculated one from the Materials Project"}, "ground_state": {"method": "r²SCAN", "program": "our DFT code", "energy_above_hull_meV_per_atom": 0, "magnetic_order": "none"}, "notes_on_the_results": {"notes": ["VASP then ran HSE06 on two of the defect's structures and on the perfect cell, with the atoms held. Those are the states that were stable in r²SCAN or might become so, and the hybrid hasn't tested any other charge. The valence-band top is the perfect cell's highest level, moved by r²SCAN's step from its k-point to the true top, and the gap of 5.1 eV is HSE06's by our DFT code. These values leave out spin–orbit coupling, which hardly changes the ground state's gap.", "As the Fermi level rises through the gap, the defect's charge goes from +1 to 0. (+1/0) is shallow: no deeper state of its electron was found, and a hydrogen-like model with a calculated band mass of 0.79 free-electron masses binds it by under 0.01 eV. No negative state was found to be stable in the gap (but no starting structure put a second electron into the first one's distortion).", "Counting from the valence-band top, the study from r²SCAN's energies, in the same gap, has (+1/0) at 4.84 eV. That study's energy at a charge of 0 isn't plain r²SCAN's, whose self-interaction tends to spread a carrier. The trapped electron's energy is taken from its orbital, as calculated in the same structure without that carrier.", "At a charge of +1, it has 1 Ta at 2.23 Å, 1 La at 2.44 Å and 3 Ba at 2.70 to 3.15 Å, where O had 1 Ta at 2.00 Å, 1 La at 2.39 Å and 3 Ba at 2.70 to 3.09 Å."], "on_the_method": {"known_error": "Twenty donors' levels were 0.13 eV from measured ones on average, but the eight deeper than 0.1 eV were 0.3 off and the worst 1.2."}}, "run_times": {"this_property": ["Our DFT code, r²SCAN single point (10 atoms, 60 k-points): 7 s on 4 vCPUs (AMD EPYC).", "Our DFT code, HSE06 single point with band energies (10 atoms, 3×3×3 k-mesh, bands at 8 k-points): 31 s on 16 vCPUs (AMD EPYC).", "Our DFT code, r²SCAN single point with band energies (10 atoms, 5×5×5 k-mesh, bands at 4 k-points): 15 s on 4 vCPUs (Intel Xeon).", "Our DFT code, r²SCAN DFPT Γ-point phonons, permittivity and Born charges with their ground state (10 atoms, 60 k-points, further k-points of its own for the field's response): 18 s on 16 vCPUs (AMD EPYC).", "pydefect, finite-size charge corrections, 17 runs: 2 to 3 s each on 4 vCPUs, summing to 38 s.", "Its runs, timed or not, include those on the perfect crystal, and the semilocal search for the defect's structures."]}}